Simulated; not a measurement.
{"property": "capture of carriers at a defect's level", "host": "α-quartz SiO₂", "formula": "SiO2", "space_group": "P3_221", "defect": "an interstitial O", "symbol": "O_i", "level": "(-1/-2)", "method": "Every value is calculated by DFT, and not measured, in our plane-wave PAW DFT code. Each is under its method's name: the screened hybrid HSE06; DD-r²SCAN, which is r²SCAN with a share of 1/ε∞ = 0.417 of unscreened exact exchange; the middle-range hybrid HISS; or plain r²SCAN, whose gap is too narrow. The cell has 144 sites, on r²SCAN's lattice, with one mean-value k-point and smooth cutoffs centred on 510 eV (HSE06 and HISS) and 540 eV (DD-r²SCAN and r²SCAN). Each charge's start came from a search of many sites, shapes and spins in r²SCAN and HSE06, on an earlier build. HSE06 relaxed those starts. To find two states that a downhill path joins, one charge's structure is then given the other charge and relaxed. Each method relaxed both states at those spins, and followed each along the line through the minima, with closed shells kept unpolarised. Lower electronic states were searched for at both minima's structures, and not at the other points. The points take a looser SCF tolerance than the default, which moved a test's energy by under 0.2 meV. Where the carrier leaves its orbital on the defect, the difference of the two curves is extended as a straight line. Levels have Kumagai and Oba's correction (Phys. Rev. B 89, 195205), and count from that method's own band edges. The ions beyond the cell are added, as a second vibration that a point charge displaces, to the relaxation energies, Huang–Rhys factors, light, barriers and cross-sections. Cross-sections follow Alkauskas, Yan and Van de Walle (Phys. Rev. B 90, 075202), on each method's anharmonic curves. All take HSE06's electron–phonon coupling with the bands within 26 meV of the edge, uncorrected for the cell's charge, and a point charge's Sommerfeld factor at HSE06's harmonic mean mass. That analysis is by our own code. There is no spin–orbit coupling, dispersion term, vibrational entropy or narrowing of the gap by vibrations.", "lab_check": {"result": "This kind missed most of the marks that were set before it was compared with measurements. Only its levels passed. The figures are HSE06's, mostly for Si, Ge and GaN, and no gate oxide or silicon nitride was checked.", "levels": "Passed in HSE06 and DD-r²SCAN, and missed in the other two. 55 of 57 were found, and missed by 0.13 eV on average (10% of the gap), and by up to 0.67. DD-r²SCAN's missed by 0.13, HISS's by 0.18 and r²SCAN's by 0.28. Differences within a host missed by 0.14 eV, which is 90% of their mean size, though those over 0.2 eV had the right sign in 93% of pairs. The only three in oxides (Ga₂O₃ and ZnO) were all about 0.4 eV too shallow (34 to 71% of their depth). HSE06's gaps of GaN and AlN are 8% too narrow, and the other hybrids' 5 to 16% too wide. Oxides' gaps may be further off.", "relaxation_energies": "Missed. 20 were too large by 0.17 eV on average (53% of the measured mean), as an offset and not a factor, and the other hybrids' were larger still. In GaN about 0.07 eV of that comes from how the measured ones are defined. Changes within a host were good to 28%, and those over 0.1 eV had the right sign in 96% of pairs. Ten phonon energies were 37% too low, largely as they leave out the ions beyond the cell.", "light": "Missed. All 16 energies were too low, by 0.45 eV on average (17%; DD-r²SCAN's missed by 12% and HISS's by 11%) and by up to 1.3 in ZnO, though changes over 0.2 eV within a host all had the right sign. Ten widths in GaN were within 11% on average, but their order was unreliable.", "cross_sections": "Missed badly. 30 of 44 got a value. The 16 that release under three times their relaxation energy were off by a median factor of 10, and by up to 10⁵. The other 14 were off by a median factor of about 6,000, and by up to 10¹⁰ or more, nearly all too low, as were all 7 at attractive centres.", "barriers": "Missed. The cross-sections' own had a value for only 11, which missed by 0.02 eV on average, or as much as their size. Of the 16 classical barriers on the curves, 8 were under 0.1 eV, and the rest were 0.12 to 2.3 eV. So a high barrier or a small cross-section here doesn't show that the real capture is slow."}, "known_error": "A random sample, of 69 levels of 25 defects, was repeated in HSE06 in a cell about twice as large, at one k-point. In gaps over 2 eV the levels moved by 0.3% of the gap on average, the relaxation energies by 1.5% of their mean and the barriers by 5% of theirs. In narrower gaps those were 1.3%, 7% and 27%, the last mostly in a few cases. Cross-sections typically moved under twofold, but at worst by over 10⁵ (in Ge). By the later, fuller set of those repeats, about one in nine distances between the minima, and one in seven Huang–Rhys factors, moved by 10% or more. Searching 26 crossings in all coordinates changed their barriers by about 20% of their mean, and lowered 5 by over 0.1 eV. In a small cell, VASP's HSE06 repeated 172 sums of the two relaxation energies to 0.3% of their mean in the wider gaps, and to 0.5% in the narrower. In one more it ended in another electronic state, and was 55% higher. A barrier that rests on an extended curve is rough. Searching 61 defects again, with three times the random moves, found a lower state at 7 of their 183 stable charges (4%).", "definitions": "Q is the mass-weighted distance along the straight line from the higher charge's minimum (x = 0) to the lower's (x = 1). A charge's relaxation energy is its energy at the other's structure above its own minimum. Its phonon energy is from the cell's curvature along Q about that minimum, and its Huang–Rhys factor counts the phonons in its relaxation. A barrier on the curves is the least classical energy at which the two states meet, with the carrier at its band's edge. Tunnelling or a crossing off the line can make a real activation energy far lower, and a repulsive centre's field adds to it. Marcus's is (released − λ)²/4λ, for the mean relaxation energy λ, where the two are within twofold. A capture is inverted if it releases more than the final charge's relaxation energy. Light's energies are vertical ones, between the level and that band's edge. They're given where they lie in the gap and both charges keep the carrier on the defect, and don't show that it glows. A width is at half height, for a Gaussian. It takes one vibration along the line for all those in the cell, and so is narrower than they would give wherever soft and stiff ones both take part. A cross-section is for direct capture by many phonons alone, into one final structure, and is the coefficient over √(3kT/m), with the density-of-states mass. It leaves out capture through excited or hydrogen-like states, other vibrations, Auger capture and light, so a real one can be far larger. The carrier is taken to be in its band, though many oxides trap holes by themselves. A host's atom between the sites, with an empty site beside it, has sometimes just swung aside by about 1 Å, with its bonds whole. A small v is a vacancy.", "notes_with_values_in_HSE06_unless_they_name_another_method": ["Some of these results are doubtful; see the notes after them."], "band_gap_eV": {"HSE06": 7.82, "DD-r²SCAN": 10.58, "HISS": 8.97, "r²SCAN": 6.61}, "level_above_valence_band_eV": {"HSE06": 4.46, "DD-r²SCAN": 6.2, "HISS": 5.07, "r²SCAN": 3.67}, "distance_between_the_minima_u½Å": {"HSE06": 4.45, "DD-r²SCAN": 3.68, "HISS": 4.13, "r²SCAN": 4.8}, "longest_move_of_an_atom_Å": {"HSE06": 0.39, "DD-r²SCAN": 0.27, "HISS": 0.33, "r²SCAN": 0.43}, "part_of_each_relaxation_energy_from_ions_beyond_the_cell_eV": 0.33, "states": [{"charge": -1, "net_spin_μB": 1, "structure_in_HSE06": "One O lies between the sites, with 2 Si at 1.70 to 1.81 Å and 1 O at 1.98 Å.", "relaxation_energy_eV": {"HSE06": 1.93, "DD-r²SCAN": 2.07, "HISS": 2.03, "r²SCAN": 1.73}, "phonon_energy_meV": {"HSE06": 27, "DD-r²SCAN": 34, "HISS": 30, "r²SCAN": 25}, "Huang_Rhys_factor": {"HSE06": 62.0, "DD-r²SCAN": 54.0, "HISS": 60.0, "r²SCAN": 60.0}}, {"charge": -2, "net_spin_μB": 0, "structure_in_HSE06": "One O lies between the sites, with 2 Si at 1.67 to 1.74 Å. Of the host's other atoms, these have drawn together: Si–Si from 3.06 to 2.57 Å.", "relaxation_energy_eV": {"HSE06": 2.22, "DD-r²SCAN": 2.34, "HISS": 2.31, "r²SCAN": 2.11}, "phonon_energy_meV": {"HSE06": 30, "DD-r²SCAN": 36, "HISS": 32, "r²SCAN": 27}, "Huang_Rhys_factor": {"HSE06": 67.0, "DD-r²SCAN": 59.0, "HISS": 65.0, "r²SCAN": 68.0}}], "electron_capture": {"reaction": "O_i(-1) + e⁻ → O_i(-2)", "centre": "repulsive", "energy_released_eV": {"HSE06": 3.36, "DD-r²SCAN": 4.38, "HISS": 3.9, "r²SCAN": 2.94}, "barrier_on_the_curves_eV": {"r²SCAN": 0.09}, "Marcus's_barrier_eV": {"HSE06": 0.2, "DD-r²SCAN": 0.54, "HISS": 0.34, "r²SCAN": 0.13}, "emitted_light_eV": {"HSE06": 1.14, "DD-r²SCAN": 2.04, "HISS": 1.59, "r²SCAN": 0.83}, "its_width_at_0_K_eV": {"HSE06": 0.72, "DD-r²SCAN": 0.8, "HISS": 0.76}, "absorbed_light_that_frees_the_carrier_eV": {"HSE06": 5.29, "DD-r²SCAN": 6.45, "HISS": 5.93, "r²SCAN": 4.67}, "doubts_on_the_cross_section": "With the coupling at O_i(-1) instead, HSE06 gives 4.2e-24 cm². A point charge overstates the repulsion of so heavy or weakly screened a carrier.", "direct_multiphonon_cross_section_at_300_K_cm²": {"HSE06": 2.3e-21, "DD-r²SCAN": 3.4e-24, "HISS": 1.2e-22, "r²SCAN": 1.4e-20}, "its_range_among_the_hybrids_in_decades": 2.8, "in_HSE06": {"coupling_eV_per_u½Å": 0.011, "coupling_taken_at": "O_i(-2)", "Sommerfeld_factor_at_300_K": 3.5e-05, "coefficient_at_300_K_cm³_per_s": 3.8e-14, "cross_section_cm²": {"150 K": 3.4e-23, "450 K": 2.1e-20}, "its_activation_energy_near_300_K_eV": 0.15}}, "hole_capture": {"reaction": "O_i(-2) + h⁺ → O_i(-1)", "centre": "attractive", "energy_released_eV": {"HSE06": 4.46, "DD-r²SCAN": 6.2, "HISS": 5.07, "r²SCAN": 3.67}, "barrier_rests_on_an_extended_curve_in": "HSE06, DD-r²SCAN, HISS and r²SCAN", "barrier_on_the_curves_eV": {"DD-r²SCAN": "over 2.5"}, "Marcus's_barrier_eV": {"HSE06": 0.69, "DD-r²SCAN": 1.81, "HISS": 0.97, "r²SCAN": 0.4}, "emitted_light_eV": {"HSE06": 2.54, "DD-r²SCAN": 4.13, "HISS": 3.04, "r²SCAN": 1.94}, "its_width_at_0_K_eV": {"HSE06": 0.64, "DD-r²SCAN": 0.71, "HISS": 0.68, "r²SCAN": 0.58}, "absorbed_light_that_frees_the_carrier_eV": {"HSE06": 6.68, "DD-r²SCAN": 8.54, "HISS": 7.38, "r²SCAN": 5.78}, "doubts_on_the_cross_section": "An attractive centre often captures much faster through its hydrogen-like states.", "direct_multiphonon_cross_section_at_300_K_cm²": {"HSE06": 5e-23, "DD-r²SCAN": "under 1e-24", "HISS": "under 1e-24", "r²SCAN": 2e-20}, "in_HSE06": {"coupling_eV_per_u½Å": 0.0025, "coupling_taken_at": "O_i(-1)", "Sommerfeld_factor_at_300_K": 130.0, "coefficient_at_300_K_cm³_per_s": 2.8e-16, "cross_section_cm²": {"150 K": 7.4e-24, "450 K": 4.8e-22}, "its_activation_energy_near_300_K_eV": 0.12}}, "agreement_between_methods": {"the_level_lies": {"in the gap's upper half": "HSE06, DD-r²SCAN, HISS and r²SCAN"}, "the_lower_barrier_on_the_curves_is": {"the electron's": "HSE06, DD-r²SCAN, HISS and r²SCAN"}, "the_electron's_capture_is": {"inverted": "HSE06, DD-r²SCAN, HISS and r²SCAN"}, "the_hole's_capture_is": {"inverted": "HSE06, DD-r²SCAN, HISS and r²SCAN"}, "range_of_λ_among_the_hybrids_as_percent_of_its_mean": 6}, "atoms_in_HSE06": {"orbital_that_takes_the_carrier": "By Löwdin's projections at x = 0.5 and one k-point, which can make like atoms differ, it has 50% on O1 (mostly p) and 44% on O2 (mostly p), and 0% on the half of the atoms that is furthest from the defect.", "bonds_and_near_distances_that_change_most_Å_from_-1_to_-2": ["Si1–Si2 2.842 → 2.571", "O1–O2 1.98 → 2.25", "Si2–O5 1.684 → 1.762", "Si2–O1 1.812 → 1.740", "Si1–O3 1.670 → 1.739", "Si1–O2 1.805 → 1.752", "Si2–O4 1.654 → 1.703"], "columns": "atom | place at x = 0, in Å from the defect's middle | move to x = 1, in Å | moments at x = 0 and 1, in μB | Bader charges likewise", "nearest_atoms": ["O1 | 0.00 0.00 0.00 | 0.38 -0.05 -0.07 | 0.51 0.00 | -1.23 -1.66", "Si1 | 0.45 0.37 1.59 | -0.05 -0.07 -0.04 | 0.01 0.00 | 3.34 3.33", "Si2 | -0.56 -1.72 -0.04 | 0.10 0.16 0.07 | 0.01 0.00 | 3.34 3.33", "O2 | -0.60 -1.09 1.54 | 0.03 -0.05 0.10 | 0.43 0.00 | -1.30 -1.65", "O3 | 1.71 1.30 1.01 | -0.16 0.27 0.21 | 0.01 0.00 | -1.66 -1.66", "O4 | 0.82 -2.27 -0.76 | -0.06 -0.07 -0.10 | 0.00 0.00 | -1.67 -1.66", "O5 | -1.18 -3.21 0.44 | -0.02 0.08 -0.08 | 0.00 0.00 | -1.66 -1.66", "O6 | 1.91 3.84 0.92 | 0.10 0.15 -0.21 | 0.00 0.00 | -1.68 -1.68"]}, "curves_in_HSE06": {"columns": "x | Q in u½Å | the cell's energy in eV above its own minimum, of O_i(-1) | of O_i(-2). Brackets mark a point that the curve leaves out, as one charge's electrons are changing their state there or before it, and a dash one that wasn't obtained.", "points": ["-1.15 | -5.11 | 2.608 | (7.859)", "-0.86 | -3.82 | 1.412 | (6.162)", "-0.57 | -2.56 | 0.613 | 4.552", "-0.29 | -1.29 | 0.151 | 3.093", "0.00 | 0.00 | 0.000 | 1.885", "0.25 | 1.11 | 0.106 | 1.077", "0.50 | 2.23 | 0.413 | 0.489", "0.75 | 3.34 | 0.912 | 0.125", "1.00 | 4.45 | 1.594 | 0.000", "1.27 | 5.64 | (2.432) | 0.151", "1.53 | 6.80 | – | 0.613", "1.79 | 7.96 | – | 1.413", "2.05 | 9.14 | – | 2.612"]}, "host_crystal": {"primitive_cell_Å": ["4.9192 0.0000 0.0000", "-2.4596 4.2602 0.0000", "0.0000 0.0000 5.4160"], "supercell_matrix": [[-2, 1, 0], [-2, -3, 0], [2, 1, 2]], "nearest_image_Å": 13, "means_over_directions_in_r²SCAN": {"optical_permittivity": 2.4, "static_permittivity": 4.5, "mean_longitudinal_optical_phonon_meV": 124}, "masses_of_one_band_and_valley_in_HSE06": {"electron": {"density_of_states": 0.49, "harmonic_mean": 0.49}, "hole": {"density_of_states": 4.2, "harmonic_mean": 3.0}}}, "notes_on_the_results": {"notes_with_values_in_HSE06_unless_they_name_another_method": ["This O_i(-1) lies 0.10 eV above the lowest that was found at that charge, and so is metastable. The level between the two charges' lowest states is at 4.56 eV from the valence band's edge.", "A level that involves a strongly relaxed state can depend on the cell. "]}, "run_times": ["HSE06 relaxation and search for lower electronic states in our DFT code, 3 runs (145 atoms): 22 to 24 s each on one H200.", "HSE06 relaxation and search for lower electronic states in our DFT code (145 atoms): 16 s on one H100.", "HSE06 in our DFT code: both charges' relaxations, the points of both curves, and the searches for lower electronic states (145 atoms): 109 s on one H200.", "HSE06 relaxation of the perfect supercell, and band edges in the primitive cell, in our DFT code (144 atoms): 15 s on one H200.", "HSE06 electron–phonon couplings with the band edges in our DFT code (145 atoms): 98 s on one H200.", "DD-r²SCAN in our DFT code: both charges' relaxations, the points of both curves, and the searches for lower electronic states (145 atoms): 193 s on one H200.", "DD-r²SCAN relaxation of the perfect supercell, and band edges in the primitive cell, in our DFT code (144 atoms): 14 s on one H200.", "HISS in our DFT code: both charges' relaxations, the points of both curves, and the searches for lower electronic states (145 atoms): 156 s on one H200.", "HISS relaxation of the perfect supercell, and band edges in the primitive cell, in our DFT code (144 atoms): 24 s on one H200.", "r²SCAN in our DFT code: both charges' relaxations, the points of both curves, and the searches for lower electronic states (145 atoms): 431 s on 32 vCPUs (Intel Xeon).", "r²SCAN relaxation of the perfect supercell, and band edges in the primitive cell, in our DFT code (144 atoms): 10 s on 32 vCPUs (AMD EPYC)."]}